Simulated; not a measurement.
{"property": "core-level binding energies and their shifts (XPS)", "surface": "amorphous InGaZnO₄ with 6.9 OH per nm²", "species": "H2S (hydrogen sulfide), after a reaction on the surface. It is split into SH (bonded to the surface's Zn) and H (bonded to the surface's O). Within the adsorbate 1 S–H bond opened. Within the slab 3 Zn–O and 1 O–H bonds opened and 1 Ga–O, 1 Zn–O and 1 O–H bonds formed.", "structure_from": "r²SCAN+rVV10 in our DFT code relaxed it, after a search with a learned potential. That search was for the whole adsorbate and met this product on the way, so other products may lie lower, and the barrier to it wasn't calculated. In that functional it lies at -1.23 eV from the clean slab and the free adsorbate.", "series": ["Core levels of the products of the adsorption of the hydrides of Si, P, S and Cl on amorphous InGaZnO₄ with 6.9 OH per nm², changing the element", "Core levels of the products of the adsorption of H2S on hydroxylated amorphous oxides, changing the oxide"], "slab": "The slab was cut from a glass that the learned potential PET-MAD-S 1.6 quenched from the melt, and that r²SCAN+rVV10 relaxed to zero stress. Its lower part is held, and carries three split water molecules. That potential placed the water, and annealed the slab, and r²SCAN+rVV10 then chose among several forms. Here its cell has 55 O, 12 Zn, 12 In, 12 Ga, 16 H and S in all, on 1.16 nm², which makes 0.86 of the added species per nm². This is one patch of 1.2 nm² of one glass, whose sites differ from each other and from other patches'. The clean face is metastable, as a rearranged form of a slab of 105 atoms lies about 0.4 eV lower in r²SCAN+rVV10.", "definition": "A binding energy is the energy that takes one electron out of that atom's core shell, with the other electrons relaxed and the nuclei held, as in the main line of an X-ray photoelectron spectrum (XPS). It counts from the clean face's vacuum level, with the substrate's own lines held where they are on the clean face, as spectra are aligned in practice. A measured spectrum counts from the sample's Fermi level, and so lies several eV lower, so it's the distances between the lines here, the substrate's included, that compare with one. A shift is this line less the other, so that a positive one is a higher binding energy. Its initial-state part is the change in the depth of the shell's Kohn–Sham level without a hole, and its final-state part is the rest, which is negative where the hole is better screened. Satellites, multiplets and vibrations are left out.", "method": "Plane-wave PAW DFT in VASP 6.6.1, in r²SCAN, HSE06 and PBEsol, all on that one structure, with a cutoff of 450 eV, real-space projectors, Gaussian smearing of 0.05 eV, the Γ point, and the Coulomb kernel cut off across the vacuum. The PAW files are O, Zn, In_d, Ga_d, H and S_GW. Each energy is the difference of two self-consistent total energies, with and without the hole (ΔSCF). The hole is spherical and has no spin, and the rest of the core is frozen. The runs have no spin. The electron leaves the slab. Our own classical correction turns the thin slab, with a hole in every cell, into a thick solid with one hole. It treats the hole as a charge in a layered dielectric (after Komsa and Pasquarello, Phys. Rev. Lett. 110, 095505, 2013), whose permittivity is the slab's own answer to a field in r²SCAN. With a hole the bands' fillings are held, with few or no empty bands, so VASP's warnings of too few bands and of their order are expected. The energy is minimised until a step gains under 3 meV, or for at most 16 steps (twice, if those still gain over 30), in PBEsol from the ground state's orbitals, and then in each other functional from the last one's. That aims at the state which grows out of the ground state, though where the hole pulls an empty level down, electrons can drift into it. Charges are Bader's, from critic2, and count the hole's own. They're only a rough guide to a shift, since a hole makes its atom's basin swell, and the border between two atoms of one element moves easily. So a species' gain of Bader electrons overstates what the hole draws from the slab, most of all where its atom is bonded to the surface. A bond here is a distance within about 0.4 Å of the sum of two covalent radii.", "scale": "The calculation gives only differences, so each functional is made to match one measured line of each element, which no shift depends on: S 2p3/2 at 170.2 eV in H2S gas (as given by Jolly, 1980); Zn 2p3/2 at 1021.8 eV from the Fermi level in zinc (as given by the X-Ray Data Booklet), with HSE06 made to match r²SCAN on ZnMe2 gas instead; O 1s at 539.9 eV in H2O gas (as given by Ozaki et al., 2016); Ga 2p3/2 at 1116.4 eV from the Fermi level in gallium (as given by the X-Ray Data Booklet), with HSE06 made to match r²SCAN on GaMe3 gas instead; In 3d5/2 at 443.9 eV from the Fermi level in indium (as given by the X-Ray Data Booklet), with HSE06 made to match r²SCAN on InMe3 gas instead. ", "known_errors": "Our lab check was on OH, water and small molecules on oxides, half of them on TiO₂. r²SCAN missed 14 measured shifts between two lines of one element in one sample by 0.30 eV on average, or 11% of their mean size (HSE06 by 0.31 eV and PBEsol by 0.29 eV), and by 1.1 at most, and had the right sign in 14 of the 14 of 0.2 eV or more. It missed 4 distances between lines of unlike elements by 0.34 eV on average, or 0.16% (HSE06 by 0.26 eV and PBEsol by 0.53 eV), and by 0.5 at most. That met our own marks. It had no case like this one, with such a species on this sort of substrate, so these values' errors may be larger. The scale of Zn, Ga and In is set in a metallic crystal, and carries over to other materials less well. On such scales r²SCAN's binding energies of gases were off from measurements by -0.1 to +0.1 eV for Sn, -1.2 to -0.3 eV for Ti, -1.1 to -0.3 eV for Cr, +0.3 to +0.4 eV for Fe and +0.2 to +0.9 eV for Co (at most 0.3%), and no other element was tested. A distance between such a line and another element's has that error too, and shifts between like compounds should be surer. On the molecules by which we chose the PAW files, r²SCAN's shifts differed on average from those of all-electron PySCF, whose whole core relaxes, by 0.29 eV for S (6%; 6 molecules; 0.05 eV in the final-state part alone), 0.14 eV for Zn (6%; 3 molecules; 0.29 eV in the final-state part alone), 0.03 eV for O (2%; 8 molecules; 0.05 eV in the final-state part alone), 0.04 eV for Ga (2%; 4 molecules; 0.29 eV in the final-state part alone) and 0.04 eV for In (2%; 3 molecules; 0.08 eV in the final-state part alone). In tests on a few insulators and semiconductors, a line moved by 0.03 eV on average and 0.16 at most with the holes twice as far apart, at the same coverage (21 holes, in PBEsol); by 0.03 eV on average and 0.10 at most with a thicker slab (9 holes, in PBEsol); by 0.01 eV on average and 0.08 at most with a finer k-mesh (15 holes, in PBEsol); by 0.03 eV on average and 0.13 at most with a cutoff of 600 eV and exact projectors (9 holes, in r²SCAN). Between our thin slabs of one compound, the distance of the substrate's own lines from each other varies by up to about 0.4 eV (0.7 in SrTiO₃). No shift of a surface species from a free molecule was checked against measurements, and such a one also has the error of the face's vacuum level. The lines are for this coverage, and include the field of the species in the other cells. In three PBEsol tests outside metals, a quarter of the coverage moved a line by 0.14 to 0.37 eV, or 14 to 27% of the species' change to the vacuum level. A line also depends on its structure: bonds 0.02 Å shorter moved one molecule's Hf 4f by 0.22 eV.", "not_calculated": "The lines of 2 further sorts of atom in or beside the species.", "substrate": {"about": "Its own lines are of a hole on one atom near the clean slab's middle, which is only 5 Å under its outermost atoms, moved by their initial-state shifts to the mean of that element's atoms there.", "binding_energy_eV": {"In 3d5/2": {"r²SCAN": 448.97, "HSE06": 449.05, "PBEsol": 448.82}, "Ga 2p3/2": {"r²SCAN": 1121.72, "HSE06": 1121.84, "PBEsol": 1121.49}, "Zn 2p3/2": {"r²SCAN": 1025.85, "HSE06": 1025.97, "PBEsol": 1025.75}, "O 1s": {"r²SCAN": 534.55, "HSE06": 534.54, "PBEsol": 534.64}}, "standard_deviation_of_those_atoms'_levels_in_r²SCAN_eV": {"In": 0.35, "Ga": 0.36, "Zn": 0.21, "O": 0.43}, "electronic_permittivity_in_the_slab's_middle_in_r²SCAN": 4.1, "change_of_the_vacuum_level_from_the_clean_face's_in_r²SCAN_eV": 0.43}, "lines": [{"line": "S 2p3/2", "atom": "S1", "which_is": "S in SH, bonded to H, and to Zn of the surface", "atoms_like_it_with_itself": 1, "bond_lengths_ang": {"H": [1.35], "surface Zn": [2.28]}, "hydrogen_bonds": ["accepted from O, 2.19 Å from the H", "accepted from O, 2.57 Å from the H", "donated to O, 2.30 Å from the H"], "height_over_the_clean_face's_outermost_heavy_atom_ang": -1.1, "binding_energy_eV": {"r²SCAN": 166.56, "HSE06": 166.58, "PBEsol": 166.59}, "shifts": [{"from": "free H2S's S bonded to 2 H", "eV": {"r²SCAN": -3.64, "HSE06": -3.62, "PBEsol": -3.61}, "initial-state_part_in_r²SCAN_eV": -1.12, "final-state_part_in_r²SCAN_eV": -2.52}], "in_r²SCAN": {"bader_charge_without_and_with_the_hole_e": [-0.52, -0.32], "species'_gain_of_bader_electrons_with_the_hole": 0.38, "correction_for_the_hole's_images_already_included_eV": 2.6}}, {"line": "Zn 2p3/2", "atom": "Zn2", "which_is": "surface Zn bonded to 3 O, and to S of the species", "atoms_like_it_with_itself": 1, "bond_lengths_ang": {"O": [1.91, 1.94, 2.18], "species S": [2.28]}, "height_over_the_clean_face's_outermost_heavy_atom_ang": -3.3, "binding_energy_eV": {"r²SCAN": 1025.92, "HSE06": 1026.02, "PBEsol": 1025.84}, "shifts": [{"from": "the substrate's own line", "eV": {"r²SCAN": 0.07, "HSE06": 0.05, "PBEsol": 0.09}, "initial-state_part_in_r²SCAN_eV": 0.22, "final-state_part_in_r²SCAN_eV": -0.15}], "in_r²SCAN": {"bader_charge_without_and_with_the_hole_e": [1.17, 1.73], "correction_for_the_hole's_images_already_included_eV": 2.47}}, {"line": "O 1s", "atom": "O3", "which_is": "surface O bonded to 2 H and In", "atoms_like_it_with_itself": 1, "bond_lengths_ang": {"H": [0.97, 1.03], "In": [2.21]}, "hydrogen_bonds": ["donated to O, 1.56 Å from the H"], "height_over_the_clean_face's_outermost_heavy_atom_ang": 0.2, "binding_energy_eV": {"r²SCAN": 538.36, "HSE06": 538.41, "PBEsol": 538.19}, "shifts": [{"from": "the substrate's own line", "eV": {"r²SCAN": 3.81, "HSE06": 3.88, "PBEsol": 3.55}, "initial-state_part_in_r²SCAN_eV": 1.94, "final-state_part_in_r²SCAN_eV": 1.87}], "in_r²SCAN": {"bader_charge_without_and_with_the_hole_e": [-1.36, -0.9], "correction_for_the_hole's_images_already_included_eV": 2.77}}, {"line": "Ga 2p3/2", "atom": "Ga4", "which_is": "surface Ga bonded to 5 O", "atoms_like_it_with_itself": 1, "bond_lengths_ang": {"O": [1.87, 1.89, 1.98, 1.99, 2.0]}, "height_over_the_clean_face's_outermost_heavy_atom_ang": -4.4, "binding_energy_eV": {"r²SCAN": 1121.84, "HSE06": 1121.99, "PBEsol": 1121.63}, "shifts": [{"from": "the substrate's own line", "eV": {"r²SCAN": 0.12, "HSE06": 0.15, "PBEsol": 0.13}, "initial-state_part_in_r²SCAN_eV": -0.01, "final-state_part_in_r²SCAN_eV": 0.13}], "in_r²SCAN": {"bader_charge_without_and_with_the_hole_e": [1.92, 2.3], "correction_for_the_hole's_images_already_included_eV": 2.4}}, {"line": "O 1s", "atom": "O5", "which_is": "surface O bonded to H and 2 Zn", "atoms_like_it_with_itself": 1, "bond_lengths_ang": {"H": [0.98], "Zn": [1.98, 2.0]}, "hydrogen_bonds": ["donated to S, 2.19 Å from the H", "accepted from O, 1.56 Å from the H"], "height_over_the_clean_face's_outermost_heavy_atom_ang": -0.7, "binding_energy_eV": {"r²SCAN": 536.26, "HSE06": 536.23, "PBEsol": 536.3}, "shifts": [{"from": "the substrate's own line", "eV": {"r²SCAN": 1.71, "HSE06": 1.7, "PBEsol": 1.66}, "initial-state_part_in_r²SCAN_eV": 0.74, "final-state_part_in_r²SCAN_eV": 0.97}], "in_r²SCAN": {"bader_charge_without_and_with_the_hole_e": [-1.34, -0.86], "correction_for_the_hole's_images_already_included_eV": 2.66}}], "agreement_of_the_functionals": {"shifts_whose_sign_they_agree_on": 4, "shifts_whose_sign_they_disagree_on": 0, "other_shifts_within_0.1_eV_of_zero_in_one_or_more": 1, "their_mean_span": "0.10 eV, or 5% of the shifts' mean size"}, "clean_face's_top_atoms'_binding_energies_in_r²SCAN_eV": ["O bonded to H, Ga and In, 2.7 Å deep: 535.99", "O bonded to H, Ga and In, 0.3 Å deep: 537.20", "Ga bonded to 4 O, 2.0 Å deep: 1121.90", "Ga bonded to 4 O, 2.5 Å deep: 1122.23", "Zn bonded to 4 O, 1.8 Å deep: 1026.25", "O bonded to H and Ga, 0.0 Å deep: 536.09", "O bonded to H and Ga, 0.4 Å deep: 536.46", "O bonded to H and 2 Zn, 1.8 Å deep: 536.45", "O bonded to H, In and Zn, 0.5 Å deep: 535.83", "Ga bonded to 5 O, 1.8 Å deep: 1122.26"], "structure": {"about": "In Å, with z along the outward normal. The atoms with lines are numbered, and the rest of the species and the slab's nearest atoms follow.", "cell_ang": [[10.829, 0.0, 0.0], [0.318, 10.751, 0.0], [0.0, 0.0, 22.0]], "atoms": ["S1 0.00 0.00 0.00", "Zn2 0.08 0.75 -2.16", "O3 -2.69 4.38 1.28", "Ga4 3.11 -0.10 -3.26", "O5 -2.33 1.99 0.40", "H -1.05 -0.81 -0.24", "H -3.63 4.29 1.50", "H -1.54 1.44 0.59", "H -2.44 3.42 1.02", "O 3.09 -1.96 -3.25", "O 1.93 1.13 -2.44", "O -0.77 -0.34 -3.53", "O 4.74 0.63 -4.11", "Zn -2.25 2.51 -1.51", "O 2.24 0.09 -5.04", "O 4.11 0.11 -1.54", "Zn -4.08 1.01 0.29", "O -1.03 2.42 -3.02", "In -2.26 5.84 -0.32", "O -2.80 -0.99 -1.72", "H 2.20 -1.18 0.62", "O -4.14 1.85 -1.63", "Ga 3.06 1.60 -1.04", "H -3.18 -0.16 -2.04", "O -5.11 2.53 1.00", "Zn -1.63 1.31 -4.45", "In 3.63 1.68 -5.64", "H 0.02 7.06 0.47", "Ga 4.61 -2.69 -3.99", "O -2.17 4.41 -1.76"]}, "run_times": ["the ground state of a slab in VASP, in PBEsol and then r²SCAN and then HSE06, with its answer to a field (108 atoms): 1,902 s on 16 vCPUs (AMD EPYC).", "a core hole of a slab in VASP, in PBEsol and then r²SCAN and then HSE06, 5 runs (108 atoms): 975 to 1,364 s each on 16 vCPUs (AMD EPYC, Intel Xeon)."]}